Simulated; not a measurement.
{"formula": "La2Te2S", "space_group": "Cmc2_1", "property": "Seebeck coefficient against doping and temperature", "of": {"carriers": "electrons"}, "method": {"name": "Boltzmann equation at a constant relaxation time, on r²SCAN's bands with spin–orbit coupling and without rVV10", "program": "The DFT code and BoltzTraP2 26.3.1", "known_error": "In our only tests with gaps over 1 eV in r²SCAN, on three oxides and TiCoSb, whose gaps reach 2.2 eV, it fell short of all 14 measured coefficients, typically by a third. Our checks add no k-points between the lines that a note describes, so a value can occasionally be off by several times what they show, above all where many bands cross near an edge, as in a supercell."}, "notes": ["Each mass is that of one parabolic band with as many electrons and the same conductivity or Seebeck coefficient.", "The values without an axis are for grains of all orientations side by side.", "While one sign of carrier conducts, the coefficient depends on how the relaxation time changes with energy, and not on its length. The second set of values has scattering in proportion to the density of states, which in doped crystals missed measurements by more, nearly always falling short, and sometimes had the wrong sign.", "The highest power factor is sought among the dopings of 10¹⁷ to 10²¹ per cm³ that give the coefficient the carriers' own sign, and leave the Fermi level within 0.5 eV of the gap.", "Doping only moves the Fermi level in the static crystal's bands, which is crude at 10²¹ per cm³. Phonon drag and polarons are left out, and whether the crystal can be so doped or so heated isn't calculated.", "The remaining notes are on the crystal's structure and ground state.", "The gap in r²SCAN+rVV10 is typically 20 to 30% too narrow, by our tests.", "With spin–orbit coupling a gap in r²SCAN+rVV10 is usually too narrow, so it needn't be nearer the real one than the gap without."], "values": {"net_doping_per_cm3": [1e+18, 1e+19, 1e+20, 1e+21], "seebeck_coefficient_microvolt_per_K": {"300 K": [-439, -246, -88, -16], "600 K": [-531, -335, -154, -39], "900 K": [-586, -390, -201, -64]}, "seebeck_coefficient_with_scattering_by_density_of_states_microvolt_per_K": {"300 K": [-390, -199, -52, 2], "600 K": [-475, -279, -101, 7], "900 K": [-525, -328, -140, 1]}, "seebeck_coefficient_by_axis_microvolt_per_K": {"a": {"300 K": [-439, -246, -89, -21], "600 K": [-532, -336, -156, -42], "900 K": [-589, -392, -204, -64]}, "b": {"300 K": [-442, -249, -90, 28], "600 K": [-530, -333, -148, 21], "900 K": [-573, -376, -182, -2]}, "c": {"300 K": [-437, -244, -87, -25], "600 K": [-530, -334, -155, -57], "900 K": [-592, -396, -210, -92]}}, "conductivity_over_relaxation_time_1e18_per_ohm_m_s": {"300 K": [0.045, 0.45, 4.1, 23], "600 K": [0.041, 0.4, 3.7, 22], "900 K": [0.036, 0.35, 3.3, 20]}, "conductivity_over_relaxation_time_by_axis_1e18_per_ohm_m_s": {"a": {"300 K": [0.076, 0.75, 6.9, 42], "600 K": [0.069, 0.68, 6.3, 39], "900 K": [0.061, 0.6, 5.7, 36]}, "b": {"300 K": [0.027, 0.27, 2.5, 8.1], "600 K": [0.025, 0.25, 2.3, 7.9], "900 K": [0.021, 0.21, 1.9, 7.4]}, "c": {"300 K": [0.032, 0.32, 2.8, 18], "600 K": [0.029, 0.28, 2.6, 18], "900 K": [0.025, 0.25, 2.4, 17]}}, "undoped_seebeck_coefficient_microvolt_per_K": {"900 K": -438}, "undoped_seebeck_coefficient_with_scattering_by_density_of_states_microvolt_per_K": {"900 K": -742}, "undoped_seebeck_coefficient_by_axis_microvolt_per_K": {"a": {"900 K": -501}, "b": {"900 K": -561}, "c": {"900 K": -232}}, "undoped_conductivity_over_relaxation_time_1e18_per_ohm_m_s": {"900 K": 0.0012}, "undoped_conductivity_over_relaxation_time_by_axis_1e18_per_ohm_m_s": {"a": {"900 K": 0.002}, "b": {"900 K": 0.00066}, "c": {"900 K": 0.00099}}, "undoped_carriers_of_each_sign_per_cm3": {"900 K": 2.6e+16}, "fermi_level_above_the_conduction_band_bottom_eV": {"300 K": [-0.07, 0.0, 0.11, 0.4], "600 K": [-0.19, -0.07, 0.08, 0.39], "900 K": [-0.34, -0.16, 0.04, 0.37]}, "conductivity_mass_in_electron_masses": {"300 K": [0.62, 0.63, 0.69, 1.2], "600 K": [0.69, 0.7, 0.75, 1.3], "900 K": [0.79, 0.8, 0.85, 1.4]}, "seebeck_mass_in_electron_masses": {"300 K": [0.66, 0.66, 0.67, 0.54], "600 K": [0.67, 0.67, 0.68, 0.65], "900 K": [0.69, 0.69, 0.7, 0.73]}, "highest_power_factor_over_relaxation_time_1e10_W_per_m_K2_s": {"300 K": 3.5, "600 K": 8.9, "900 K": 14}, "doping_at_that_power_factor_per_cm3": {"300 K": 4e+19, "600 K": 1e+20, "900 K": 2e+20}, "seebeck_coefficient_at_that_power_factor_microvolt_per_K": {"300 K": -138, "600 K": -146, "900 K": -157}, "gap_of_these_bands_eV": 1.39}, "structure": {"cell": {"a": 4.541, "b": 17.77, "c": 8.223}, "sites": [["La", "4a", 0, 0.0514, 0], ["La", "4a", 0, 0.3228, 0.0772], ["Te", "4a", 0, 0.3023, 0.4709], ["Te", "4a", 0, 0.4501, 0.8037], ["S", "4a", 0, 0.0955, 0.6607]], "relaxed_in": "r²SCAN+rVV10", "starting_structure": "a calculated one from the Alexandria database"}, "ground_state": {"method": "r²SCAN+rVV10", "program": "dft", "energy_above_hull_meV_per_atom": 41, "magnetic_order": "none"}, "notes_on_the_results": {"notes": ["The bands have a gap of 1.39 eV, against a gap of 1.54 eV without spin–orbit coupling. r²SCAN puts empty f bands too low and filled ones too high, so these results would be unreliable if the narrow f bands of La lay near a band edge, which this calculation doesn't tell.", "Within 0.3 eV of their bottom, the conduction bands have minima at the zone-boundary point k = (0, 1, 0) (one valley). Here k is in the reciprocal axes of the conventional cell. Valleys with a barrier of under 15 meV between them count as one. Where two bands cross, the interpolation can make the crossing look like a valley.", "The sums count the calculated bands' states within 1.2 eV of the band edges, with BoltzTraP2's limit on the Fermi function's argument (fd._FD_XMAX) set to 60. For the second set, our script finds the mean squared velocity at each energy in bins of 0.005 meV, on up to eight randomly shifted k-meshes.", "BoltzTraP2 interpolated the bands from 311 k-points that symmetry leaves distinct, and misses further points near the edges by about 1 meV. The crystal's lattice planes lie up to 8.9 Å apart, so each k-point near a band edge was put on a line of 16 across the zone, at right angles to those planes. As a check, the sums were repeated with lines of half as many, and with a Fourier series that is smoother from one line to the next, each time with other random shifts. That changes the given tables of Seebeck coefficients and conductivities by 1% or less, with a coefficient's size taken as at least 86 μV/K and at most 500.", "The undoped values hang on the gap, and the coefficient above all on the assumption that electrons and holes have the same relaxation time. At 900 K they hold only for a perfect crystal, since a real one's defects can outnumber so few carriers. At 300 and 600 K so few carriers cross the gap that they aren't given."]}, "run_times": {"this_property": ["r²SCAN single point, 2 runs (10 atoms): 32 s (36 k-points) and 67 s (144 k-points) on 4 vCPUs (Intel Xeon).", "r²SCAN single point with band energies, 3 runs (10 atoms, 36 k-points): from 18 s (bands at 15 k-points) to 35 s (bands at 62 k-points) on 4 vCPUs (AMD EPYC), summing to 73 s.", "r²SCAN+SOC single point with band energies, 3 runs (10 atoms, 36 k-points): from 59 s (bands at 35 k-points) to 93 s (bands at 68 k-points) on 16 vCPUs (Intel Xeon), summing to 3.9 min.", "r²SCAN+SOC single point with band energies (10 atoms, 36 k-points, bands at 208 k-points): 3.4 min on 16 vCPUs (Intel Xeon).", "BoltzTraP2, band interpolation and Boltzmann transport, 3 runs (10 atoms, 24 bands): from 15 s to 17 s (both of those: 311 irreducible k-points) on 4 vCPUs (AMD EPYC), summing to 47 s.", "BoltzTraP2, band interpolation and search for valleys (10 atoms, 24 bands, 109 irreducible k-points): 2 s on 4 vCPUs (AMD EPYC).", "Together these used 2.2 vCPU-hours."]}}